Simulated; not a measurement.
{"material": "amorphous Hf₅₃Al₁₉Nb₁₇Zr₁₁ oxide", "family": "optical oxide films and glasses", "design": {"base": "Hf", "second": "Al", "second_percent": 19, "third": "Nb", "third_percent": 17, "fourth": "Zr", "fourth_percent": 11}, "nominal_atomic_percent": {"Al": 6.35, "Hf": 17.73, "Nb": 5.69, "O": 66.56, "Zr": 3.68}, "method": "One cell of this glass, which learned potentials quenched from the melt and DFT then relaxed. One cell's values scatter about the glass's. Springs kept the hot anions from pairing. So fast a quench leaves more disorder than a real glass has, and the composition may really crystallise or unmix. VASP then calculated the cells in r²SCAN+rVV10 at one k-point, without spin. A cell counts as relaxed if no force is over 0.15 eV/Å. A learned potential proposes how the ions follow a strain or a field, and directions in which it slides are pinned. That can leave one cell's modulus a fifth too high. The moduli are Voigt's averages, an upper bound. Neighbours are counted within 1.32 times the cation's usual distance to its three nearest anions, and their means are over the cations. The mean bond length averages each kind of bond's median. The formation energy is from the elements' crystals and molecules, whose runs had their own cutoff and k-meshes, with no correction. The electrons' responses are plain r²SCAN's. The spectrum is of independent electrons on a finer mesh, with the empty bands raised by HSE06's shift. Tauc's line is fitted where α is 30,000 to 200,000 per cm, and no gap is given where it ends well below the cells' lowest transitions. The index is at 633 nm, from ε∞ in a finite field, with that spectrum's dispersion.", "check_against_measurements": {"summary": "Against measurements on dense films and bulk glasses of oxides and oxynitrides, this method's mean error, and its root-mean-square error in a change, were: density 1% low and 5% (45 cases); Young's modulus 18% low and 21% (29 cases); index 1% high and 3% (34 cases); dielectric constant κ 3% low and 37% (76 cases); Tauc gap 13% low and 23% (31 cases, and 1 with no value). Over amorphous materials of all sorts, they were 1% high and 2% for 50 bond lengths, and 1% high and 13% for 53 coordination numbers. No formation energy or thermal conductivity was compared.", "properties": {"density": {"bar": "met", "least_change_taken_as_resolved": "12%"}, "Young's modulus": {"bar": "missed, with an error in a change of 21% (23% among films), against a bar of 11% and 64% for predicting no change", "least_change_taken_as_resolved": "26%"}, "refractive index": {"bar": "missed, with an error in a change of 4.1% among films, against a bar of 3.5% and 19% for predicting no change", "least_change_taken_as_resolved": "7%"}, "dielectric constant κ": {"bar": "missed, with an error in a change of 37% (45% among films), against a bar of 15% and 90% for predicting no change", "least_change_taken_as_resolved": "57%"}, "Tauc gap": {"bar": "missed, with an error in a change of 23%, against a bar of 9% and 39% for predicting no change", "least_change_taken_as_resolved": "26%"}, "mean bond length": {"bar": "missed, with an error in a change of 2.7% among films, against a bar of 2% and 22% for predicting no change", "least_change_taken_as_resolved": "4%"}, "mean coordination number": {"bar": "missed, with an error in a change of 13% (15% among films), against a bar of 10% and 69% for predicting no change", "least_change_taken_as_resolved": "17%"}}}, "atoms_in_the_cell": {"Al": 7, "Hf": 18, "Nb": 5, "O": 67, "Zr": 4}, "density_g_per_cm3": 7.332, "youngs_modulus_gpa": 133.262, "mean_coordination": 6.147, "mean_bond_length_angstrom": 2.051, "formation_energy_ev_per_atom": -3.473, "bulk_modulus_gpa": 130.847, "shear_modulus_gpa": 50.089, "failures": [], "structure_from_the_learned_potential": {"cubic_cell_side_angstrom": 10.621, "positions_angstrom": {"Al": [[9.484, 9.156, 0.727], [1.458, 7.869, 1.158], [2.111, 2.115, 4.275], [5.47, 8.945, 5.207], [8.161, 0.15, 8.789], [5.857, 0.631, 7.617], [1.524, 5.236, 2.883]], "Hf": [[9.894, 9.207, 6.557], [10.495, 2.243, 6.949], [3.793, 3.005, 1.496], [3.878, 7.164, 9.257], [10.302, 0.079, 3.587], [4.656, 3.093, 5.107], [7.443, 3.209, 2.512], [7.249, 0.807, 4.843], [2.152, 8.424, 4.355], [6.968, 8.852, 2.109], [6.124, 4.314, 10.441], [6.952, 8.106, 9.107], [9.957, 3.458, 4.196], [2.81, 10.28, 7.174], [8.15, 6.403, 4.858], [0.473, 0.088, 9.234], [1.219, 5.022, 10.036], [4.891, 6.109, 6.243]], "Nb": [[9.722, 2.388, 0.489], [9.116, 5.291, 8.405], [9.37, 5.813, 1.796], [4.39, 6.234, 3.042], [1.993, 0.036, 1.463]], "O": [[1.442, 7.006, 5.426], [4.195, 0.91, 8.179], [0.801, 9.694, 5.189], [2.278, 0.605, 10.079], [8.725, 1.666, 3.383], [3.139, 1.92, 5.743], [5.959, 1.863, 6.216], [9.843, 4.499, 10.266], [5.368, 5.118, 4.138], [6.334, 9.766, 3.868], [10.186, 7.418, 1.057], [3.644, 2.632, 3.428], [5.946, 10.265, 1.204], [2.111, 6.851, 10.345], [2.23, 3.364, 0.201], [9.594, 3.62, 2.06], [8.933, 9.711, 2.339], [5.266, 8.202, 10.324], [8.944, 10.258, 5.087], [0.36, 1.715, 4.926], [3.549, 9.128, 8.632], [1.91, 0.642, 3.287], [3.259, 6.5, 7.446], [3.264, 4.906, 2.217], [5.637, 3.676, 1.718], [6.233, 2.254, 3.833], [5.574, 7.286, 2.173], [6.438, 7.358, 5.403], [0.741, 5.33, 1.346], [0.173, 1.147, 1.557], [0.627, 9.397, 0.204], [0.247, 4.074, 5.989], [8.089, 4.428, 4.04], [5.584, 4.305, 6.641], [3.67, 0.959, 1.359], [8.292, 6.631, 9.307], [3.024, 9.086, 1.037], [7.259, 1.571, 8.258], [3.659, 9.506, 5.532], [8.246, 5.275, 6.663], [1.302, 3.589, 3.551], [4.105, 7.422, 4.569], [7.872, 2.391, 0.567], [5.642, 7.069, 7.942], [2.137, 4.075, 8.316], [7.246, 4.339, 8.87], [7.871, 8.529, 0.307], [8.247, 7.052, 2.905], [9.667, 0.517, 7.683], [7.664, 5.061, 1.208], [9.292, 3.362, 8.027], [9.21, 0.143, 10.238], [9.419, 7.494, 5.814], [8.644, 2.351, 5.805], [6.245, 10.068, 6.354], [0.313, 5.893, 8.268], [6.339, 10.155, 9.07], [4.704, 2.787, 10.077], [4.698, 5.56, 10.176], [3.281, 4.761, 5.513], [0.995, 9.348, 7.793], [1.583, 1.271, 7.699], [8.446, 9.092, 8.098], [1.024, 9.141, 2.629], [10.329, 5.58, 3.563], [2.26, 6.995, 2.777], [0.176, 2.148, 9.578]], "Zr": [[4.621, 10.148, 10.422], [7.336, 3.278, 7.114], [2.921, 2.408, 9.08], [1.697, 5.413, 6.576]]}}, "structure_relaxed_by_dft": {"cubic_cell_side_angstrom": 10.629, "positions_angstrom": {"Al": [[9.496, 9.161, 0.728], [1.457, 7.864, 1.155], [2.118, 2.108, 4.275], [5.499, 8.97, 5.224], [8.175, 0.147, 8.791], [5.869, 0.651, 7.629], [1.52, 5.231, 2.884]], "Hf": [[9.912, 9.225, 6.562], [10.507, 2.245, 6.946], [3.798, 3.01, 1.503], [3.871, 7.197, 9.259], [10.32, 0.075, 3.593], [4.655, 3.084, 5.122], [7.441, 3.215, 2.523], [7.266, 0.817, 4.86], [2.161, 8.423, 4.352], [6.983, 8.853, 2.115], [6.134, 4.322, 10.455], [6.95, 8.12, 9.115], [9.966, 3.455, 4.193], [2.814, 10.318, 7.151], [8.139, 6.407, 4.862], [0.48, 0.081, 9.244], [1.21, 5.02, 10.043], [4.878, 6.122, 6.254]], "Nb": [[9.715, 2.362, 0.504], [9.114, 5.291, 8.426], [9.377, 5.809, 1.795], [4.398, 6.225, 3.043], [2.006, 0.025, 1.474]], "O": [[1.439, 7.009, 5.427], [4.202, 0.929, 8.182], [0.822, 9.708, 5.194], [2.268, 0.621, 10.104], [8.74, 1.678, 3.384], [3.145, 1.872, 5.747], [5.964, 1.875, 6.228], [9.84, 4.517, 10.274], [5.38, 5.119, 4.153], [6.37, 9.774, 3.877], [10.197, 7.418, 1.054], [3.652, 2.63, 3.437], [5.951, 10.267, 1.209], [2.113, 6.848, 10.354], [2.243, 3.383, 0.198], [9.599, 3.621, 2.052], [8.953, 9.714, 2.345], [5.264, 8.23, 10.315], [8.963, 10.281, 5.1], [0.369, 1.714, 4.929], [3.548, 9.164, 8.628], [1.91, 0.633, 3.295], [3.246, 6.486, 7.467], [3.258, 4.897, 2.231], [5.638, 3.694, 1.726], [6.242, 2.264, 3.851], [5.581, 7.299, 2.182], [6.427, 7.372, 5.401], [0.741, 5.321, 1.344], [0.167, 1.126, 1.571], [0.629, 9.397, 0.206], [0.247, 4.074, 5.982], [8.102, 4.437, 4.038], [5.592, 4.319, 6.636], [3.674, 0.957, 1.366], [8.234, 6.601, 9.327], [3.024, 9.084, 1.04], [7.295, 1.572, 8.242], [3.688, 9.494, 5.531], [8.248, 5.284, 6.663], [1.305, 3.578, 3.544], [4.08, 7.391, 4.566], [7.86, 2.39, 0.568], [5.63, 7.104, 7.93], [2.111, 4.065, 8.314], [7.257, 4.303, 8.877], [7.883, 8.54, 0.305], [8.251, 7.056, 2.911], [9.685, 0.519, 7.692], [7.668, 5.064, 1.209], [9.318, 3.378, 8.024], [9.222, 0.142, 10.251], [9.406, 7.521, 5.798], [8.663, 2.355, 5.803], [6.269, 10.098, 6.363], [0.297, 5.906, 8.281], [6.354, 10.183, 9.077], [4.707, 2.802, 10.095], [4.729, 5.591, 10.171], [3.275, 4.746, 5.525], [1.006, 9.37, 7.792], [1.58, 1.279, 7.72], [8.47, 9.092, 8.114], [1.029, 9.143, 2.632], [10.34, 5.57, 3.556], [2.249, 6.993, 2.767], [0.168, 2.149, 9.61]], "Zr": [[4.63, 10.18, 10.427], [7.348, 3.297, 7.106], [2.916, 2.411, 9.089], [1.683, 5.418, 6.584]]}}, "run_times": ["melt and quench on the learned potential PET-MAD-S 1.6 (with VASP's single points, to correct its pressure), 6 runs (99 to 102 atoms): 5,759 to 7,517 s each on 4 vCPUs (AMD EPYC).", "r²SCAN+rVV10 relaxation in VASP, 6 runs (99 to 102 atoms): 365 to 581 s each on 16 vCPUs (AMD EPYC, Intel Xeon).", "r²SCAN response to a field in VASP, 4 runs (99 to 102 atoms): 1,150 to 2,118 s each on 16 vCPUs (AMD EPYC, Intel Xeon).", "r²SCAN+rVV10 force constants in VASP, 4 runs (99 to 102 atoms): 498 to 808 s each on 16 vCPUs (AMD EPYC, Intel Xeon).", "r²SCAN+rVV10 elastic constants in VASP, 6 runs (99 to 102 atoms): 853 to 1,194 s each on 16 vCPUs (AMD EPYC, Intel Xeon).", "HSE06 levels in VASP, 4 runs (99 to 102 atoms): 203 to 302 s each on 16 vCPUs (AMD EPYC, Intel Xeon).", "r²SCAN optical spectrum in VASP, 4 runs (99 to 102 atoms): 510 to 1,114 s each on 16 vCPUs (AMD EPYC, Intel Xeon)."]}